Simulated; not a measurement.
{"formula": "AgMnTeO6", "space_group": "P-31c", "property": "electric field gradients and quadrupole couplings", "method": {"name": "r²SCAN", "program": "dft", "known_error": "In our tests on 74 crystals, none a known magnet or with a U, 83 quadrupole couplings lay typically 10% from the measured ones, but small ones can be far off, and in four salts with nearly degenerate d orbitals Fe's Mössbauer splittings were mostly 1.6 to 3 times too large."}, "notes": ["The gradients are for atoms at rest. Vzz is the tensor's principal value of largest size. A coupling is the size of eQVzz/h, for the isotope's tabulated quadrupole moment Q (Stone, IAEA, INDC(NDS)-0833, 2021).", "Spin–orbit coupling is left out, which can move the gradients at and beside Te. In our tests it moved some heavy elements' by next to nothing, and Bi's in Bi₂Se₃ by over half.", "The gradients are those of the magnetic state, whose order, uneven filling of the orbitals or slight distortion can give a site a gradient or an asymmetry that the structure's symmetry forbids. Where it makes a site's atoms differ, the largest is given. An NQR line leaves out the hyperfine field of that order, which would split it.", "The remaining notes are on the crystal's structure and ground state.", "Without a U, r²SCAN can turn an insulating oxide or halide with moments into a metal.", "r²SCAN can give a metal moments that are too large, or that the real one lacks, and can choose the wrong order."], "caution": "Some of these results are doubtful; see the notes after them.", "structure": {"cell": {"a": 5.056, "c": 9.537}, "sites": [["Ag", "2b", 0, 0, 0], ["Mn", "2c", "1/3", "2/3", 0.25], ["Te", "2d", "2/3", "1/3", 0.25], ["O", "12i", 0.0061, 0.3739, 0.14]], "relaxed_in": "r²SCAN", "starting_structure": "a calculated one from the Alexandria database"}, "values": {"sites": {"Ag": {"Vzz_1e21_V_per_m2": -0.62, "asymmetry": 0.0}, "Mn": {"Vzz_1e21_V_per_m2": -0.05, "asymmetry": 0.0, "Vzz_axis": "along c", "isotope": "55Mn", "quadrupole_coupling_size_MHz": 0.427, "highest_NQR_line_MHz": 0.128}, "Te": {"Vzz_1e21_V_per_m2": 5.2, "asymmetry": 0.0}, "O": {"Vzz_1e21_V_per_m2": -11.1, "asymmetry": 0.5, "isotope": "17O", "quadrupole_coupling_size_MHz": 6.86, "highest_NQR_line_MHz": 1.97}}}, "ground_state": {"method": "r²SCAN", "program": "dft", "energy_above_hull_meV_per_atom": 6, "magnetic_order": "ferrimagnetic"}, "notes_on_the_results": {"notes": ["By Löwdin's projections, Mn's d orbitals hold 5.01 electrons, and dxy + dx²−y² − (dxz + dyz)/2 − dz² is −0.01, with z along the axis of Vzz. These counts move charge from anions to cations, so they compare only between sites with like neighbours, and to about 0.03 electron. A positive imbalance makes Vzz more positive, but uneven p orbitals, which aren't counted, often outweigh it.", "At Ag, Te and O, a coarser mesh of k-points may change the gradient by up to a quarter, or by 0.04 × 10²¹ V/m² where it is small."]}, "run_times": {"this_property": ["r²SCAN single point with electric field gradients, 2 runs (18 atoms, spin-polarised): 36 s (600 k-points) and 54 s (1,183 k-points) on 16 vCPUs (AMD EPYC).", "r²SCAN single point (18 atoms, 600 k-points, spin-polarised): 72 s on 16 vCPUs (AMD EPYC).", "Together these used 43 vCPU-minutes."]}}